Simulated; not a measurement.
{"formula": "Ag3SeS", "space_group": "P-1", "property": "plasma frequency and Fermi velocity", "method": {"name": "r²SCAN", "program": "The DFT code and BoltzTraP2 26.3.1", "known_error": "In our tests on 28 metals, its plasma frequencies missed the measured ones by 13% in the median and were mostly too high, most of all in the magnets Fe and FeSn, at 1.7 and 2.6 times the measured."}, "notes": ["BoltzTraP2 interpolated the bands from 1352 irreducible k-points. The sums over the Fermi surface are at 300 K, without spin–orbit coupling. The plasma frequency is Drude's, unscreened. All electrons are taken to have one mean free path λ, which isn't calculated. Correlations that make electrons heavier are left out."], "values": {"plasma_frequency_eV": 4.42, "rms_fermi_velocity_1e5_m_per_s": 8.82, "resistivity_times_mean_free_path_1e-16_ohm_m2": 22.2, "lowest_plasma_frequency_eV": 0.62, "highest_plasma_frequency_eV": 5.45, "resistivity_times_mean_free_path_along_best_axis_1e-16_ohm_m2": 14.7, "resistivity_times_mean_free_path_along_worst_axis_1e-16_ohm_m2": null}, "structure": {"cell": {"a": 5.241, "b": 5.271, "c": 8.223, "alpha": 96.81, "beta": 105.49, "gamma": 90.26}, "sites": [["Ag", "2i", 0.0606, 0.3088, 0.1739], ["Ag", "2i", 0.2616, 0.7425, 0.4868], ["Ag", "2i", 0.4229, 0.1802, 0.7889], ["Se", "2i", 0.4249, 0.6801, 0.7927], ["S", "2i", 0.0699, 0.816, 0.1992]], "relaxed_in": "r²SCAN", "starting_structure": "a calculated one from the Alexandria database"}, "ground_state": {"method": "r²SCAN", "program": "dft", "energy_above_hull_meV_per_atom": 50, "magnetic_order": "none"}, "notes_on_the_results": {"notes": ["The plasma frequency is 5.45 eV at 9° from b, 5.34 at 9° from a and 0.62 normal to the ab plane, with a root mean square of 4.42. On their own k-mesh, these sums have 0.21 states per eV and atom at the Fermi level.", "The resistivity times λ is 14.7 × 10⁻¹⁶ Ω m² at 10° from b, 15.1 at 9° from a and 1100 normal to the ab plane, with a harmonic mean of 22.2. A product of over 999 isn't given as a value, since it is only rough, and the k-mesh's noise can make it far too low."]}, "run_times": {"this_property": ["r²SCAN single point with band energies, 6 runs (10 atoms, 240 k-points): from 16 s (bands at 320 k-points) to 47 s (bands at 676 k-points) on 16 vCPUs, summing to 2.2 min.", "BoltzTraP2, band interpolation and Boltzmann transport, 3 runs (10 atoms, 4 bands): from 4 s (176 irreducible k-points) to 8 s (1,352 irreducible k-points) on 4 vCPUs (AMD EPYC), summing to 17 s.", "Together these used 37 vCPU-minutes."]}}